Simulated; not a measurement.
{"formula": "Rb2KSnBr5", "space_group": "Cmc2_1", "property": "orbital make-up of the electronic states", "method": {"name": "r²SCAN+rVV10, with Löwdin's projections of the states", "program": "our DFT code", "known_error": "In our tests on 61 crystals, our DFT code and VASP agreed within 0.05 eV on a centre and 1 point on a share nine times in ten, but another choice of orbitals often changes a share by 10 to 60% of itself, and typically moves a centre by 0.1 eV, or by 0.3 for an early metal's d and 0.7 for a metal's p."}, "notes": ["Our DFT code projects the states on free atoms' orbitals, made orthogonal by Löwdin's method, and our own script averages over energy, so counts and shares are approximate.", "A shell's centre is the mean energy of the middle 80% of its filled states, over all its element's atoms, and its marks are the means around their 10% and 90% points. Its count includes its share of the bonds, so a formally empty shell has one too.", "Energies are from the valence-band top, and states are counted down to −17 eV. A shell may have gaps between its marks, so its centre is a mean and needn't be a level. Weight in a distant band can pull a mark far out, and the centre too.", "The shares of the highest filled and the lowest empty state are means over any states that are degenerate with them. Those within 0.3 eV can differ, since a flatter band nearby can outweigh that state.", "The rest of the states lies in shells that aren't named, such as most elements' outer s, or in no orbital, as between the atoms. Most metals' empty p shells aren't projected on, so their neighbours' counts and shares take in part of that weight.", "These states are calculated without spin–orbit coupling, which would split Br 4p, Rb 4p and Sn 5p.", "The remaining notes are on the crystal's structure and ground state.", "The gap of a halide in r²SCAN+rVV10 is typically 25 to 35% too narrow, by our tests.", "With spin–orbit coupling a gap in r²SCAN+rVV10 is usually too narrow, so it needn't be nearer the real one than the gap without."], "caution": "The crystal's structure or ground state is in some doubt; see the notes after the results.", "values": {"filled_shells": {"Rb 4p": {"electrons_per_atom": 6.0, "centre_eV": -10.61, "lower_mark_eV": -10.7, "upper_mark_eV": -10.5}, "K 3p": {"electrons_per_atom": 6.0, "centre_eV": -13.38, "lower_mark_eV": -13.7, "upper_mark_eV": -13.3}, "Sn 5s": {"electrons_per_atom": 1.9, "centre_eV": -5.33, "lower_mark_eV": -8.1, "upper_mark_eV": -0.5}, "Sn 5p": {"electrons_per_atom": 1.5, "centre_eV": null, "lower_mark_eV": null, "upper_mark_eV": -1.9}, "Br 4p": {"electrons_per_atom": 5.6, "centre_eV": -2.31, "lower_mark_eV": -3.8, "upper_mark_eV": -1.3}}, "shares_within_0.3_eV_of_the_valence_band_top_percent": {"Br 4p": 62, "Sn 5s": 33, "Sn 5p": 3, "the rest": 2}, "shares_within_0.3_eV_of_the_conduction_band_bottom_percent": {"Sn 5p": 75, "Br 4p": 12, "Sn 5s": 1, "the rest": 13}, "shares_of_the_highest_filled_state_percent": {"Br 4p": 61, "Sn 5s": 36, "Sn 5p": 1, "the rest": 2}, "shares_of_the_lowest_empty_state_percent": {"Sn 5p": 75, "Br 4p": 10, "Sn 5s": 1, "the rest": 14}}, "structure": {"cell": {"a": 5.481, "b": 18.569, "c": 12.378}, "sites": [["Rb", "4a", 0, 0.1212, 0], ["Rb", "4a", 0, 0.1208, 0.3794], ["K", "4a", 0, 0.2185, 0.6784], ["Sn", "4a", 0, 0.4498, 0.218], ["Br", "4a", 0, 0.0386, 0.6614], ["Br", "4a", 0, 0.3043, 0.0279], ["Br", "4a", 0, 0.3083, 0.337], ["Br", "4a", 0, 0.3868, 0.6853], ["Br", "4a", 0, 0.5019, 0.9281]], "relaxed_in": "r²SCAN+rVV10", "starting_structure": "a calculated one from the Alexandria database"}, "ground_state": {"method": "r²SCAN+rVV10", "program": "our DFT code", "energy_above_hull_meV_per_atom": 54, "magnetic_order": "none"}, "notes_on_the_results": {"notes": ["Part of Sn 5p lies far down, among the s bands, which pull its lower mark down to −14.8 eV, and can pull its centre too, which comes out at −4.71 eV, so neither is given as a value.", "The highest energy at which Rb 4p holds most of the states is −10.50 eV, and the next band begins 2.95 eV above that. The highest energy at which K 3p holds most of the states is −13.20 eV, and the next band begins 2.45 eV above that.", "The remaining notes are on the crystal's structure and ground state.", "The crystal's relaxation moved far from the starting structure."]}, "run_times": {"this_property": ["Our DFT code, r²SCAN+rVV10 single point with density of states (18 atoms, 75 k-points, 605-point k-mesh for the density of states): 3.3 min on 16 vCPUs (Intel Xeon)."]}}